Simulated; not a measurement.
{"series": "Ions by the loss of Cl from TaCl₅₋ₙBrₙ, in the gas", "what_changes": "the number of Cl ligands that Br replaces, n", "about": "These values are gathered from the members' own records, and the series may have further members that aren't given here. A pair of members is compared in the methods that have both. The methods disagree on it if two put it in opposite orders, each by more than any stated margin, and it's otherwise too close to tell if one is within that margin. Signs are counted likewise. A percentage is null where the mean size is within the margin. Agreement between methods doesn't show that they're right.", "quantities": [{"quantity": "the threshold at 0 K of dissociative attachment, with the electron on what is lost, in eV", "methods_and_checks": ["A threshold is the least energy that an electron has to bring for the parts at rest, with no barrier or resonance calculated, and a negative one means that the step gives out energy. Single points in PySCF, in a triple-zeta basis with diffuse functions (quadruple zeta for CCSD(T)), on ωB97X-D3(BJ) structures, with a shared spin–orbit shift and, unless the value is vertical, zero-point energy. A member may never have been made. Each ion has the lowest form that any start reached. Other isomers weren't searched for, and may lie lower. Thresholds of attachment aren't checked against measurements."], "members": [{"member": "e⁻ + TaCl5 → TaCl4 + Cl⁻", "ωB97M-V": -0.07, "PBE0-D3(BJ)": 0.12, "r²SCAN-D4": 0.2, "B2GP-PLYP-D3(BJ)": 0.22, "CCSD(T)": 0.08}, {"member": "e⁻ + TaCl4Br → TaCl3Br + Cl⁻", "ωB97M-V": -0.09, "PBE0-D3(BJ)": 0.09, "r²SCAN-D4": 0.18, "B2GP-PLYP-D3(BJ)": 0.2, "CCSD(T)": 0.05}, {"member": "e⁻ + TaCl3Br2 → TaCl2Br2 + Cl⁻", "ωB97M-V": -0.12, "PBE0-D3(BJ)": 0.08, "r²SCAN-D4": 0.16, "B2GP-PLYP-D3(BJ)": 0.19, "CCSD(T)": 0.03}, {"member": "e⁻ + TaCl2Br3 → TaClBr3 + Cl⁻", "ωB97M-V": -0.16, "PBE0-D3(BJ)": 0.04, "r²SCAN-D4": 0.12, "B2GP-PLYP-D3(BJ)": 0.16, "CCSD(T)": -0.01}, {"member": "e⁻ + TaClBr4 → TaBr4 + Cl⁻", "ωB97M-V": -0.19, "PBE0-D3(BJ)": 0.02, "r²SCAN-D4": 0.1, "B2GP-PLYP-D3(BJ)": 0.15, "CCSD(T)": -0.04}], "agreement": {"margin": 0.05, "all methods": {"on_each_member's_sign": {"agree": 0, "disagree": 5}, "on_each_pair's_order": {"agree": 2, "disagree": 0, "too_close_to_tell": 8}}, "PBE0-D3(BJ) against ωB97M-V": {"on_each_member's_sign": {"agree": 0, "disagree": 3, "too_close_to_tell": 2}, "on_each_pair's_order": {"agree": 4, "disagree": 0, "too_close_to_tell": 6}, "mean_difference": 0.196, "mean_absolute_difference_as_percent_of_the_mean_size": 155.6, "mean_absolute_difference_in_changes_between_members_as_percent_of_their_mean_size": 22.6}, "r²SCAN-D4 against ωB97M-V": {"on_each_member's_sign": {"agree": 0, "disagree": 5}, "on_each_pair's_order": {"agree": 5, "disagree": 0, "too_close_to_tell": 5}, "mean_difference": 0.278, "mean_absolute_difference_as_percent_of_the_mean_size": 220.6, "mean_absolute_difference_in_changes_between_members_as_percent_of_their_mean_size": 16.1}, "B2GP-PLYP-D3(BJ) against ωB97M-V": {"on_each_member's_sign": {"agree": 0, "disagree": 5}, "on_each_pair's_order": {"agree": 2, "disagree": 0, "too_close_to_tell": 8}, "mean_difference": 0.31, "mean_absolute_difference_as_percent_of_the_mean_size": 246.0, "mean_absolute_difference_in_changes_between_members_as_percent_of_their_mean_size": 41.9}, "CCSD(T) against ωB97M-V": {"on_each_member's_sign": {"agree": 0, "disagree": 1, "too_close_to_tell": 4}, "on_each_pair's_order": {"agree": 5, "disagree": 0, "too_close_to_tell": 5}, "mean_difference": 0.148, "mean_absolute_difference_as_percent_of_the_mean_size": 117.5, "mean_absolute_difference_in_changes_between_members_as_percent_of_their_mean_size": 6.5}}}, {"quantity": "the threshold at 0 K of dissociative ionisation, in eV", "methods_and_checks": ["A threshold is the least energy that an electron has to bring for the parts at rest, with no barrier or resonance calculated, and a negative one means that the step gives out energy. Single points in PySCF, in a triple-zeta basis with diffuse functions (quadruple zeta for CCSD(T)), on ωB97X-D3(BJ) structures, with a shared spin–orbit shift and, unless the value is vertical, zero-point energy. A member may never have been made. Each ion has the lowest form that any start reached. Other isomers weren't searched for, and may lie lower. The check that follows covers only the members that are marked as within it. On 16 measured thresholds of dissociative ionisation (of halomethanes, three hydrides and three carbonyls), ωB97M-V is off by a mean of 0.25 eV (2.1%), which passes the limit of 3% that was set beforehand, as do its trends."], "members": [{"member": "e⁻ + TaCl5 → TaCl4⁺ + Cl + 2 e⁻", "ωB97M-V": 10.77, "PBE0-D3(BJ)": 10.77, "r²SCAN-D4": 10.79, "B2GP-PLYP-D3(BJ)": 10.75, "CCSD(T)": 10.74}, {"member": "e⁻ + TaCl4Br → TaCl3Br⁺ + Cl + 2 e⁻", "ωB97M-V": 10.7, "PBE0-D3(BJ)": 10.68, "r²SCAN-D4": 10.7, "B2GP-PLYP-D3(BJ)": 10.65, "CCSD(T)": 10.64}, {"member": "e⁻ + TaCl3Br2 → TaCl2Br2⁺ + Cl + 2 e⁻", "ωB97M-V": 10.62, "PBE0-D3(BJ)": 10.59, "r²SCAN-D4": 10.61, "B2GP-PLYP-D3(BJ)": 10.56, "CCSD(T)": 10.55}, {"member": "e⁻ + TaCl2Br3 → TaClBr3⁺ + Cl + 2 e⁻", "ωB97M-V": 10.53, "PBE0-D3(BJ)": 10.5, "r²SCAN-D4": 10.52, "B2GP-PLYP-D3(BJ)": 10.45, "CCSD(T)": 10.45}, {"member": "e⁻ + TaClBr4 → TaBr4⁺ + Cl + 2 e⁻", "ωB97M-V": 10.46, "PBE0-D3(BJ)": 10.42, "r²SCAN-D4": 10.44, "B2GP-PLYP-D3(BJ)": 10.37, "CCSD(T)": 10.36}], "agreement": {"margin": 0.05, "all methods": {"on_each_member's_sign": {"agree": 5, "disagree": 0}, "on_each_pair's_order": {"agree": 10, "disagree": 0}}, "PBE0-D3(BJ) against ωB97M-V": {"on_each_member's_sign": {"agree": 5, "disagree": 0}, "on_each_pair's_order": {"agree": 10, "disagree": 0}, "mean_difference": -0.024, "mean_absolute_difference_as_percent_of_the_mean_size": 0.2, "mean_absolute_difference_in_changes_between_members_as_percent_of_their_mean_size": 11.4}, "r²SCAN-D4 against ωB97M-V": {"on_each_member's_sign": {"agree": 5, "disagree": 0}, "on_each_pair's_order": {"agree": 10, "disagree": 0}, "mean_difference": -0.004, "mean_absolute_difference_as_percent_of_the_mean_size": 0.1, "mean_absolute_difference_in_changes_between_members_as_percent_of_their_mean_size": 11.4}, "B2GP-PLYP-D3(BJ) against ωB97M-V": {"on_each_member's_sign": {"agree": 5, "disagree": 0}, "on_each_pair's_order": {"agree": 10, "disagree": 0}, "mean_difference": -0.06, "mean_absolute_difference_as_percent_of_the_mean_size": 0.6, "mean_absolute_difference_in_changes_between_members_as_percent_of_their_mean_size": 21.5}, "CCSD(T) against ωB97M-V": {"on_each_member's_sign": {"agree": 5, "disagree": 0}, "on_each_pair's_order": {"agree": 10, "disagree": 0}, "mean_difference": -0.068, "mean_absolute_difference_as_percent_of_the_mean_size": 0.6, "mean_absolute_difference_in_changes_between_members_as_percent_of_their_mean_size": 20.3}}}, {"quantity": "the threshold at 0 K of dissociative attachment, with the electron on what remains, in eV", "methods_and_checks": ["A threshold is the least energy that an electron has to bring for the parts at rest, with no barrier or resonance calculated, and a negative one means that the step gives out energy. Single points in PySCF, in a triple-zeta basis with diffuse functions (quadruple zeta for CCSD(T)), on ωB97X-D3(BJ) structures, with a shared spin–orbit shift and, unless the value is vertical, zero-point energy. A member may never have been made. Each ion has the lowest form that any start reached. Other isomers weren't searched for, and may lie lower. Thresholds of attachment aren't checked against measurements."], "members": [{"member": "e⁻ + TaCl5 → TaCl4⁻ + Cl", "note": "The singlet of TaCl4⁻ lies too close to its triplet to be sure of its spin.", "ωB97M-V": 1.59, "PBE0-D3(BJ)": 1.84, "r²SCAN-D4": 2.07, "B2GP-PLYP-D3(BJ)": 1.98, "CCSD(T)": 1.78}, {"member": "e⁻ + TaCl4Br → TaCl3Br⁻ + Cl", "note": "The singlet of TaCl3Br⁻ lies too close to its triplet to be sure of its spin.", "ωB97M-V": 1.49, "PBE0-D3(BJ)": 1.75, "r²SCAN-D4": 1.97, "B2GP-PLYP-D3(BJ)": 1.9, "CCSD(T)": 1.67}, {"member": "e⁻ + TaCl3Br2 → TaCl2Br2⁻ + Cl", "ωB97M-V": 1.39, "PBE0-D3(BJ)": 1.66, "r²SCAN-D4": 1.88, "B2GP-PLYP-D3(BJ)": 1.84, "CCSD(T)": 1.58}, {"member": "e⁻ + TaCl2Br3 → TaClBr3⁻ + Cl", "ωB97M-V": 1.27, "PBE0-D3(BJ)": 1.57, "r²SCAN-D4": 1.78, "B2GP-PLYP-D3(BJ)": 1.75, "CCSD(T)": 1.46}, {"member": "e⁻ + TaClBr4 → TaBr4⁻ + Cl", "ωB97M-V": 1.18, "PBE0-D3(BJ)": 1.49, "r²SCAN-D4": 1.69, "B2GP-PLYP-D3(BJ)": 1.69, "CCSD(T)": 1.37}], "agreement": {"margin": 0.05, "all methods": {"on_each_member's_sign": {"agree": 5, "disagree": 0}, "on_each_pair's_order": {"agree": 10, "disagree": 0}}, "PBE0-D3(BJ) against ωB97M-V": {"on_each_member's_sign": {"agree": 5, "disagree": 0}, "on_each_pair's_order": {"agree": 10, "disagree": 0}, "mean_difference": 0.278, "mean_absolute_difference_as_percent_of_the_mean_size": 20.1, "mean_absolute_difference_in_changes_between_members_as_percent_of_their_mean_size": 15.4}, "r²SCAN-D4 against ωB97M-V": {"on_each_member's_sign": {"agree": 5, "disagree": 0}, "on_each_pair's_order": {"agree": 10, "disagree": 0}, "mean_difference": 0.494, "mean_absolute_difference_as_percent_of_the_mean_size": 35.7, "mean_absolute_difference_in_changes_between_members_as_percent_of_their_mean_size": 8.7}, "B2GP-PLYP-D3(BJ) against ωB97M-V": {"on_each_member's_sign": {"agree": 5, "disagree": 0}, "on_each_pair's_order": {"agree": 10, "disagree": 0}, "mean_difference": 0.448, "mean_absolute_difference_as_percent_of_the_mean_size": 32.4, "mean_absolute_difference_in_changes_between_members_as_percent_of_their_mean_size": 29.8}, "CCSD(T) against ωB97M-V": {"on_each_member's_sign": {"agree": 5, "disagree": 0}, "on_each_pair's_order": {"agree": 10, "disagree": 0}, "mean_difference": 0.188, "mean_absolute_difference_as_percent_of_the_mean_size": 13.6, "mean_absolute_difference_in_changes_between_members_as_percent_of_their_mean_size": 1.9}}}]}